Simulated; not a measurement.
{"formula": "BiOF", "space_group": "P4/nmm", "property": "surface energy and band edges", "of": {"face": "(1 0 0)", "termination": "half a plane of BiOF, with BiOF at 1.87 Å beneath it as cut"}, "method": {"name": "r²SCAN on a slab", "program": "dft"}, "notes": ["The cut leaves half of one plane on each side, and a face that ends in a whole plane can have very different values.", "The cut breaks 17.2 Bi–F (2.78 Å) and 8.6 Bi–O (2.27 Å) bonds per nm², for the two new faces together.", "The slab is bare and stoichiometric. A learned potential (PET-OMat) chose its cut and starting positions, from which r²SCAN relaxed it, with its middle held.", "The values leave out spin–orbit coupling.", "The remaining notes are on the crystal's structure and ground state.", "With spin–orbit coupling a gap in r²SCAN is usually too narrow, so it needn't be nearer the real one than the gap without."], "caution": "Some of these results are doubtful; see the notes after them.", "values": {"surface_energy_J_per_m2": null, "ionisation_energy_eV": null, "electron_affinity_eV": null}, "structure": {"origin_choice": 2, "cell": {"a": 3.741, "c": 6.217}, "sites": [["Bi", "2c", 0.25, 0.25, 0.2077], ["O", "2a", 0.75, 0.25, 0], ["F", "2c", 0.25, 0.25, 0.6531]], "relaxed_in": "r²SCAN", "starting_structure": "a measured one from the Crystallography Open Database", "slab": {"atoms": 48, "thickness_A": 15.0, "surface_cell": {"a": 3.74, "b": 12.43, "gamma": 90.0}}}, "ground_state": {"method": "r²SCAN", "program": "dft", "energy_above_hull_meV_per_atom": 0, "magnetic_order": "none"}, "notes_on_the_results": {"notes": ["More than 3.5 Å below the face, neighbouring atoms move 0.5 Å against each other as the slab relaxes, so it may no longer be a piece of this crystal. So its figures are unreliable, and none is given as a value.", "The remaining notes are on the crystal's structure and ground state.", "Without spin–orbit coupling, a wide gap in r²SCAN of an oxide of Bi is typically within about 10% of the measured edge of absorption."], "on_the_method": {"known_error": "None applies, since it gives no value."}}, "run_times": {"this_property": ["The learned potential PET-OMat, first guess at the structure, which DFT may not use (6 atoms): 13 s on 4 vCPUs (Intel Xeon).", "The learned potential PET-OMat, screening and relaxations of candidate slabs, 3 runs (at most 128 atoms): from 54 s (1 face) to 2.6 min (12 faces) on 16 vCPUs (AMD EPYC), summing to 4.6 min.", "r²SCAN relaxation in a fixed cell, 9 runs (cell with vacuum): from 8 s (24 atoms, 15 k-points, 5 steps) to 46 s (42 atoms, 15 k-points, 9 steps) on 16 vCPUs (AMD EPYC), summing to 3.9 min.", "r²SCAN single point, 12 runs: from 5 s (6 atoms, 144 k-points) to 45 s (30 atoms, 18 k-points, cell with vacuum) on 4 vCPUs (AMD EPYC), summing to 4.2 min.", "r²SCAN single point, 5 runs (cell with vacuum): from 12 s (24 atoms, 36 k-points) to 26 s (48 atoms, 12 k-points) on 16 vCPUs (AMD EPYC), summing to 93 s.", "r²SCAN single point with band energies, 4 runs (cell with vacuum): from 30 s (36 atoms, 24 k-points, bands at 26 k-points) to 41 s (42 atoms, 18 k-points, bands at 26 k-points) on 16 vCPUs (AMD EPYC), summing to 2.2 min.", "r²SCAN single point with band energies, 2 runs (6 atoms, bands at 1 k-point): 5 s (75 k-points) and 6 s (72 k-points) on 4 vCPUs (AMD EPYC).", "HSE06 single point with band energies (6 atoms, 75 k-points, bands at 2 k-points): 11 s on 16 vCPUs (AMD EPYC).", "HSE06 single point, 4 runs (cell with vacuum): from 1.8 min (18 atoms, 16 k-points) to 3.7 min (30 atoms, 8 k-points) on 16 vCPUs (AMD EPYC), summing to 10 min.", "Together these used 6.4 vCPU-hours.", "These runs were for 5 cuts of its faces together."]}}